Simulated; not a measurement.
{"formula": "Rb2TbGaSi4O12", "space_group": "C2/c", "property": "refractive index and optical absorption", "method": {"name": "r²SCAN by independent particles, moved to HSE06's gap, without excitons, local fields, phonons or spin–orbit coupling", "program": "our DFT code", "known_error": "We have no test with 4f electrons held in the core, and in our tests on 54 other crystals with direct gaps over 1.2 eV, it missed the refractive index measured below the gap by 3% on average."}, "notes": ["The 4f electrons of Tb are held in the core, so every transition from or to them is missing, and the real crystal can absorb light below these onsets.", "The remaining notes are on the crystal's structure and ground state.", "Tb is calculated as trivalent, with its 4f electrons held in the core, so their moment and levels are left out. Its PAW file is pslibrary's, regenerated with an added f projector that was set by agreement with VASP.", "Tb's filled 4f level can really lie above the anions' bands, and narrow the gap greatly.", "The gap in r²SCAN is usually too narrow, unless a real 4f level lies inside it."], "structure": {"cell": {"a": 26.925, "b": 7.282, "c": 14.902, "beta": 123.23}, "sites": [["Rb", "8f", 0.0351, 0.2348, 0.4538], ["Rb", "8f", 0.1913, 0.0056, 0.9659], ["Tb", "8f", 0.231, 0.2184, 0.7505], ["Ga", "8f", 0.0698, 0.2006, 0.7255], ["Si", "8f", 0.0622, 0.2722, 0.9216], ["Si", "8f", 0.1198, 0.1411, 0.1605], ["Si", "8f", 0.163, 0.4755, 0.2967], ["Si", "8f", 0.168, 0.4704, 0.5091], ["O", "8f", 0.0055, 0.3281, 0.6207], ["O", "8f", 0.0669, 0.138, 0.8405], ["O", "8f", 0.0728, 0.0089, 0.1637], ["O", "8f", 0.0927, 0.1564, 0.0324], ["O", "8f", 0.0976, 0.5368, 0.4406], ["O", "8f", 0.1129, 0.3434, 0.2018], ["O", "8f", 0.1417, 0.3107, 0.7727], ["O", "8f", 0.1727, 0.2929, 0.5765], ["O", "8f", 0.1776, 0.4036, 0.4124], ["O", "8f", 0.1879, 0.0766, 0.2267], ["O", "8f", 0.2122, 0.3634, 0.075], ["O", "8f", 0.2228, 0.4795, 0.2973]], "relaxed_in": "r²SCAN", "starting_structure": "a measured one from the Crystallography Open Database"}, "values": {"refractive_index_at_long_wavelengths": 1.58, "electronic_permittivity": 2.5, "refractive_index_at_589_nm": 1.59, "birefringence_at_long_wavelengths": 0.009, "birefringence_at_589_nm": 0.01, "abbe_number": 69, "onset_of_direct_absorption_at_1_per_μm_eV": 6.73, "onset_above_band_gap_eV": 0.8, "onset_of_direct_absorption_at_10_per_μm_eV": 7.85, "direct_absorption_at_589_nm_per_μm": 0, "efficiency_of_an_ideal_solar_cell_0.5_μm_thick_by_direct_absorption_percent": 0.0}, "ground_state": {"method": "r²SCAN", "program": "our DFT code", "energy_above_hull_meV_per_atom": 0, "magnetic_order_without_4f_moments": "none"}, "notes_on_the_results": {"notes": ["Every transition is moved up by 1.07 eV, which makes the least direct gap 5.93 eV, as in HSE06. That is also its band gap.", "The transition across r²SCAN's least direct gap, at Γ, is weak: its Kane energy 2|p|²/m is 0.06 eV, as a mean over polarisations. That is summed over the 2 transitions within about 0.03 eV of the lowest. The first transition at that point whose mean Kane energy is 1 eV or more lies 1.85 eV higher.", "Direct absorption that is under 1 per μm, but can still matter in a thick piece, begins at the least direct gap of 5.93 eV.", "Some polarisation reaches 1 per μm at 6.62 eV, and at 6.79 eV all of them do, a spread of 0.17 eV. The first polarisation lies at 8° from a and the last at 55° from c, 60° apart.", "Up to 13 eV, the mean ε₂, smoothed by 0.1 eV, has a peak of 2.3 at 11.6 eV.", "The onsets share the error of HSE06's gap. In our tests on crystals other than halides to which it gave 4 to 6 eV, HSE06 missed 14 measured band gaps by 0.4 eV on average, nearly always too narrow, and 28 edges of absorption by as much, either way."]}, "run_times": {"this_property": ["Our DFT code, HSE06 single point with band energies (80 atoms, 9 k-points, bands at 1 k-point): 9.1 min on 32 vCPUs (AMD EPYC).", "Our DFT code, r²SCAN single point with independent-particle optics (80 atoms, 24 k-points, 12-point k-mesh for the optics, 532 bands, k·p interpolation between the k-points): 97 s on 16 vCPUs (AMD EPYC).", "Our DFT code, r²SCAN single point with independent-particle optics (80 atoms, 24 k-points, 1 k-point for the optics, 176 empty bands): 1.9 min on 16 vCPUs (Intel Xeon).", "Together these used 5.8 vCPU-hours."]}}